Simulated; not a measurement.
{"formula": "LaCeAg2O2Se2", "space_group": "P4mm", "property": "band gap", "method": {"name": "HSE06, without phonons or spin–orbit coupling", "program": "dft", "known_error": "We have no test on such magnets, and in our tests on 44 magnetic insulators of 3d metals HSE06 missed the measured gap by 0.7 eV on average."}, "notes": ["Whether the gap is direct is judged in the zone of the magnetic cell, which is twice as large as the crystal's primitive cell and folds its bands.", "The remaining notes are on the crystal's structure and ground state.", "r²SCAN leaves the 4f electron of trivalent Ce at the Fermi level, which can make an insulator a metal. A partly filled 4f shell has several states in r²SCAN, and a calculation can end in one that is up to 0.1 eV per atom above the lowest.", "r²SCAN can choose the wrong magnetic order, or give one to a crystal that really has none."], "caution": "The crystal's structure or ground state is in some doubt; see the notes after the results.", "structure": {"cell": {"a": 4.111, "c": 9.4}, "sites": [["Ag", "2c", 0.5, 0, 0], ["La", "1a", 0, 0, 0.3736], ["Ce", "1b", 0.5, 0.5, 0.6286], ["O", "2c", 0.5, 0, 0.5035], ["Se", "1a", 0, 0, 0.8029], ["Se", "1b", 0.5, 0.5, 0.199]], "relaxed_in": "r²SCAN", "starting_structure": "a calculated one from the Open Quantum Materials Database"}, "values": {"band_gap_eV": 2.0, "gap_type": "indirect", "least_direct_gap_eV": 2.16}, "ground_state": {"method": "r²SCAN", "program": "dft", "energy_above_hull_meV_per_atom": 15, "band_gap_eV": 0.18, "magnetic_order": "antiferromagnetic", "kind_of_order_is_decided_in_this_method": false}, "notes_on_the_results": {"notes": ["HSE06 was started in more than one way, since it can stay in whichever state of an open shell it begins with.", "The run that is given began from a filling of the orbitals that a search in PBEsol+U had found, with a U on the d or f orbitals in its semilocal first stage alone.", "It ends 2.7 meV per atom below the state that HSE06 reaches from r²SCAN's moments alone, on the same structure.", "The remaining notes are on the crystal's structure and ground state.", "The magnetic order is undecided, since the states that were compared may fill their orbitals differently."]}, "run_times": {"this_property": ["HSE06 single point with band energies, 2 runs (16 atoms, 32 k-points, bands at 2 k-points, spin-polarised): 5.4 to 13 min each on 16 vCPUs (Intel Xeon).", "PBEsol+U single point (16 atoms, 12 k-points, spin-polarised): 21 s on 4 vCPUs (Intel Xeon).", "PBEsol+U single point (16 atoms, 12 k-points, spin-polarised): 15 s on 16 vCPUs (Intel Xeon).", "PBEsol+U search for the lowest filling of the orbitals (16 atoms, 12 k-points, spin-polarised, light settings): 55 s on 4 vCPUs (Intel Xeon).", "Together these used 5.0 vCPU-hours."]}}